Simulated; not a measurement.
{"material": "amorphous SiO₂/largely crystalline HfO₂ with an oxide layer of Ti, at 3.6×10¹⁴ cations/cm²", "family": "thinner and thicker dipole layers between amorphous silica and largely crystalline hafnia", "design": {"dopant": "Ti", "codopant": null, "share": 50, "cations": 4}, "added_cations_1e14_per_cm2": {"Ti": 3.63}, "method": "Learned potentials made this structure. NEP89 quenched the two films, and PET-MAD relaxed them, and then, with every mass set to 25 u, melted the middle of the stack at 5000 K, held it at 3200 K for 4.5 ps, cooled it to 1400 K in 9 ps and then to 100 K, and relaxed it. r²SCAN at 500 eV (PAW, Γ point, dipole correction) then relaxed it for up to 12 steps, towards 0.12 eV/Å. Atoms tagged 0 stayed where the potentials put them, and those tagged 2 moved as one body. The undoped stacks' and crystalline oxides' values were calculated beforehand in the DFT code, with the same PAW files. A threshold shift is the vacuum step of a blank, which is the same stack with a layer of HfO₂, less this stack's. The blank's layer has as many cations as this one. What HSE06 adds to the blank is taken from a blank with eight. No cell was tested for whether bonds still join the silica to the hafnia.", "check_against_measurements": "At this dose the method failed its check. With La, Al and Y, mean shifts from the blank were 0.165 V off, where predicting no shift gives 0.166, though the three came out in the measured order. From the stack with no layer, which wasn't the check's zero, they were 0.05 V off. The measured values were interpolated or scaled from other doses, and the other elements and quantities are unchecked at this one. Measured with Ti alone, in other stacks: about +0.25 V for 1 nm of its oxide (Maeng et al., Applied Physics Letters 96, 082905, 2010).", "limits": "There is no silicon channel, gate metal or fixed charge, and the layer was put at the interface by hand. The potentials have no explicit long-range electrostatics. PET-MAD's energies favour large dipoles more than r²SCAN's do, so it probably exaggerates differences between layers. The slab's free faces can set its gap. The melt's height is fixed by an assumed volume for each oxide, which the added thickness mostly repeats.", "note": "This is one small glass. Its step scatters from glass to glass by 0.6 to 1.2 V, depending on the layer, so only the mean of many is a prediction. A state's shares are as the DFT code divides it among the atoms, and another division would give other shares.", "zero_of_the_shifts": "The blank only adds HfO₂ to HfO₂, which should shift nothing, yet its vacuum step lies 0.21 ± 0.05 V from that of the stack with no layer, for an unknown cause. So the zero of these shifts is unsure by about that much, and those from the blank were mostly more negative than the measured ones. This layer's mean shift is negative from the blank and positive from the stack with no layer, so the calculation doesn't show which way it moves a threshold.", "threshold_shift_of_all_cells_V": {"mean": -0.083, "standard_error": 0.065, "cells": 126, "mean_from_the_stack_with_no_layer": 0.122}, "r2SCAN": {"vacuum_step_hafnia_less_silica_eV": -1.306, "slab_gap_eV": 3.042, "highest_filled_state_shares": {"Si": 0.01, "O": 0.94, "Hf": 0.04, "Ti": 0.01}, "lowest_empty_state_shares": {"Si": 0.02, "O": 0.21, "Hf": 0.0, "Ti": 0.77}, "threshold_shift_V": -0.032, "largest_force_left_eV_per_angstrom": 0.102, "dopants": {"Ti": {"effective_coordination_number": 3.98, "oxygen_bond_angstrom": 1.853, "share_of_its_oxygens_on_Si": 0.56, "share_of_its_oxygens_on_Hf": 0.56}}, "Si_O_Si_bridges": 42, "oxygens_on_one_Si": 12, "O_O_bonds": 0}, "structure_from_the_learned_potentials": {"cell_angstrom": [10.5, 10.5, 28.0], "elements": "Si O O O O Si Si O O O Si O Si O O Si Si O Si Si O O O O O O O Si O O Si O O O O O O O Si O Si Si O O Si O Si O O O O Si O O O O Si O O O Si O O Si O O Si O O Si Si Si O O O O Hf O O Hf Hf O O O O O Hf O O O O O Hf O O O Hf O O O O O O Hf O O Hf Hf Hf O O O O O Hf O O Hf Hf Hf O O Hf O O Hf O O O O Hf Hf O O Hf O Hf O Hf Hf O Hf Hf O O Ti Ti O O O Ti O O O Ti O", "tags": "111110100100100011010101010011010011110010011010100100100001111001011011112111211211121112121122212211112122121221111112222221212122112222122222111111111111", "positions_angstrom": [[9.24, 3.14, 12.581], [4.139, 8.137, 14.217], [2.864, 8.846, 10.705], [0.933, 7.714, 14.599], [9.202, 2.551, 11.051], [1.683, 9.349, 6.066], [9.173, 6.883, 9.709], [3.358, 4.165, 8.661], [4.925, 0.256, 5.823], [8.369, 8.041, 10.559], [9.61, 0.079, 6.25], [5.833, 0.377, 8.29], [3.187, 1.928, 11.772], [0.012, 7.313, 8.942], [5.95, 8.423, 5.494], [5.747, 9.278, 8.56], [7.827, 2.422, 10.178], [0.051, 4.062, 12.778], [7.364, 8.308, 6.338], [6.073, 0.883, 12.371], [2.105, 6.207, 7.909], [2.143, 5.213, 10.714], [8.967, 1.576, 6.072], [9.338, 1.99, 13.717], [4.511, 8.769, 7.615], [5.38, 8.73, 10.035], [7.072, 8.589, 7.921], [4.584, 9.181, 6.02], [5.677, 9.803, 12.621], [2.293, 0.614, 12.065], [1.116, 0.447, 8.371], [2.543, 3.203, 12.629], [8.209, 4.13, 6.762], [3.106, 8.949, 5.343], [7.065, 6.231, 12.034], [7.812, 3.919, 12.825], [6.954, 1.255, 11.023], [4.399, 0.024, 14.871], [8.014, 2.541, 6.994], [8.266, 6.064, 8.662], [8.463, 7.048, 11.895], [0.682, 6.831, 7.537], [0.907, 7.991, 6.459], [0.692, 9.062, 12.221], [5.281, 9.316, 14.16], [1.533, 2.036, 8.356], [10.452, 8.622, 13.606], [8.243, 2.182, 8.566], [2.237, 5.532, 13.445], [2.145, 10.183, 7.378], [6.48, 2.259, 6.586], [1.716, 9.844, 11.238], [10.131, 0.107, 7.808], [10.202, 5.732, 6.881], [4.678, 1.711, 12.322], [7.892, 6.78, 6.169], [8.597, 5.654, 7.113], [3.987, 2.076, 7.396], [8.492, 9.428, 5.93], [9.479, 6.015, 11.074], [1.432, 4.055, 13.621], [3.897, 6.598, 9.49], [7.013, 3.845, 10.378], [5.31, 1.259, 7.027], [0.48, 10.253, 5.372], [3.347, 2.118, 10.156], [3.064, 2.584, 8.594], [1.045, 10.416, 9.889], [4.138, 6.983, 11.925], [2.675, 5.5, 9.229], [4.101, 7.83, 10.519], [6.736, 4.63, 11.815], [2.506, 8.009, 16.513], [7.27, 5.41, 19.052], [2.028, 9.296, 20.844], [0.16, 0.121, 18.994], [7.317, 9.151, 16.881], [8.504, 0.328, 16.637], [9.027, 9.296, 20.842], [3.816, 9.517, 17.294], [2.093, 6.762, 18.533], [3.778, 8.97, 22.656], [3.672, 8.117, 18.802], [5.415, 8.324, 17.079], [2.364, 2.975, 17.547], [2.024, 1.323, 20.642], [0.468, 4.035, 17.173], [0.326, 5.41, 18.982], [3.814, 5.468, 18.88], [5.527, 4.044, 20.842], [7.548, 2.654, 18.686], [9.028, 4.048, 20.846], [5.539, 6.848, 18.524], [9.509, 2.572, 16.517], [3.777, 1.277, 22.596], [0.276, 6.529, 22.607], [3.779, 10.409, 21.126], [9.044, 5.159, 17.088], [7.278, 6.528, 22.602], [2.029, 4.048, 20.841], [1.156, 3.76, 15.156], [7.331, 0.088, 18.956], [6.666, 9.063, 14.964], [5.788, 1.509, 18.641], [0.28, 3.718, 22.656], [1.939, 5.479, 16.992], [5.527, 7.823, 22.232], [0.276, 10.411, 21.127], [7.194, 4.194, 17.4], [7.276, 3.718, 22.657], [0.18, 2.636, 18.677], [0.276, 8.971, 22.655], [9.025, 1.324, 20.646], [7.006, 2.679, 15.893], [3.808, 4.351, 16.898], [3.892, 5.711, 15.376], [3.781, 0.432, 18.888], [9.082, 1.338, 18.44], [9.137, 6.751, 18.4], [9.027, 7.824, 22.233], [9.028, 6.575, 20.648], [3.779, 6.528, 22.604], [5.527, 2.572, 22.232], [5.525, 1.323, 20.646], [0.277, 1.278, 22.599], [1.807, 1.327, 18.531], [7.276, 8.969, 22.657], [5.213, 3.222, 17.915], [5.525, 6.571, 20.649], [0.434, 7.887, 18.241], [9.027, 2.572, 22.232], [2.026, 7.825, 22.236], [1.867, 10.425, 17.007], [7.377, 7.844, 18.532], [0.278, 5.163, 21.133], [5.528, 9.294, 20.84], [3.778, 5.161, 21.131], [7.278, 1.277, 22.603], [0.528, 8.888, 16.368], [7.278, 5.16, 21.13], [2.026, 6.575, 20.651], [2.027, 2.573, 22.228], [7.279, 10.411, 21.129], [3.777, 3.719, 22.656], [9.115, 7.764, 13.178], [5.374, 1.614, 15.298], [2.891, 7.0, 14.861], [9.075, 8.112, 16.692], [6.672, 1.334, 13.838], [4.251, 2.917, 15.415], [3.481, 5.319, 12.035], [5.739, 5.516, 17.004], [5.553, 0.472, 16.943], [5.136, 4.491, 12.088], [8.495, 1.7, 15.304], [10.177, 9.788, 14.695]]}, "structure_after_r2SCAN": {"cell_angstrom": [10.5, 10.5, 28.0], "elements": "Si O O O O Si Si O O O Si O Si O O Si Si O Si Si O O O O O O O Si O O Si O O O O O O O Si O Si Si O O Si O Si O O O O Si O O O O Si O O O Si O O Si O O Si O O Si Si Si O O O O Hf O O Hf Hf O O O O O Hf O O O O O Hf O O O Hf O O O O O O Hf O O Hf Hf Hf O O O O O Hf O O Hf Hf Hf O O Hf O O Hf O O O O Hf Hf O O Hf O Hf O Hf Hf O Hf Hf O O Ti Ti O O O Ti O O O Ti O", "tags": "111110100100100011010101010011010011110010011010100100100001111001011011112111211211121112121122212211112122121221111112222221212122112222122222111111111111", "positions_angstrom": [[9.457, 3.078, 12.497], [4.548, 7.981, 14.188], [2.923, 8.788, 10.562], [1.314, 7.622, 14.515], [9.355, 2.526, 10.966], [1.683, 9.349, 6.066], [9.196, 6.84, 9.724], [3.358, 4.165, 8.661], [4.925, 0.256, 5.823], [8.46, 7.969, 10.663], [9.61, 0.079, 6.25], [5.833, 0.377, 8.29], [3.335, 1.795, 11.689], [0.012, 7.313, 8.942], [5.95, 8.423, 5.494], [5.747, 9.278, 8.56], [7.939, 2.392, 10.165], [0.252, 4.028, 12.706], [7.364, 8.308, 6.338], [6.243, 0.74, 12.224], [2.105, 6.207, 7.909], [2.195, 5.216, 10.727], [8.967, 1.576, 6.072], [9.667, 1.861, 13.543], [4.511, 8.769, 7.615], [5.442, 8.692, 10.025], [7.072, 8.589, 7.921], [4.584, 9.181, 6.02], [5.922, 9.659, 12.519], [2.426, 0.501, 12.012], [1.116, 0.447, 8.371], [2.73, 3.094, 12.505], [8.209, 4.13, 6.762], [3.106, 8.949, 5.343], [7.251, 6.143, 12.183], [8.028, 3.815, 12.842], [7.12, 1.151, 10.903], [4.789, -0.159, 14.872], [8.014, 2.541, 6.994], [8.266, 6.064, 8.662], [8.647, 6.944, 11.963], [0.682, 6.831, 7.537], [0.907, 7.991, 6.459], [0.832, 8.92, 12.124], [5.668, 9.165, 14.081], [1.533, 2.036, 8.356], [10.746, 8.478, 13.569], [8.243, 2.182, 8.566], [2.482, 5.396, 13.401], [2.145, 10.183, 7.378], [6.48, 2.259, 6.586], [1.802, 9.771, 11.163], [10.131, 0.107, 7.808], [10.202, 5.732, 6.881], [4.834, 1.527, 12.164], [7.892, 6.78, 6.169], [8.597, 5.654, 7.113], [3.987, 2.076, 7.396], [8.492, 9.428, 5.93], [9.564, 5.91, 11.032], [1.659, 3.931, 13.498], [3.97, 6.524, 9.474], [7.142, 3.806, 10.435], [5.31, 1.259, 7.027], [0.48, 10.253, 5.372], [3.427, 2.035, 10.088], [3.064, 2.584, 8.594], [1.07, 10.395, 9.877], [4.232, 6.969, 11.895], [2.675, 5.5, 9.229], [4.168, 7.782, 10.473], [6.912, 4.559, 11.89], [2.96, 7.876, 16.398], [7.786, 5.226, 18.814], [2.556, 9.11, 20.605], [0.69, -0.043, 18.725], [7.769, 9.04, 16.747], [9.029, 0.192, 16.498], [9.554, 9.11, 20.604], [4.334, 9.372, 17.064], [2.619, 6.623, 18.295], [4.306, 8.784, 22.418], [4.194, 7.954, 18.604], [5.906, 8.127, 16.867], [2.865, 2.876, 17.348], [2.551, 1.137, 20.404], [0.964, 3.921, 17.004], [0.873, 5.248, 18.74], [4.314, 5.29, 18.624], [6.055, 3.858, 20.604], [8.042, 2.501, 18.483], [9.556, 3.862, 20.607], [6.044, 6.655, 18.29], [9.897, 2.513, 16.401], [4.304, 1.091, 22.358], [0.804, 6.343, 22.368], [4.306, 10.222, 20.887], [9.558, 5.067, 16.865], [7.805, 6.342, 22.363], [2.556, 3.861, 20.602], [1.467, 3.537, 15.012], [7.854, -0.089, 18.747], [7.113, 8.988, 14.798], [6.311, 1.355, 18.425], [0.808, 3.532, 22.417], [2.45, 5.382, 16.676], [6.055, 7.637, 21.994], [0.804, 10.224, 20.888], [7.76, 4.027, 17.159], [7.804, 3.532, 22.419], [0.706, 2.481, 18.472], [0.804, 8.785, 22.417], [9.553, 1.138, 20.407], [7.461, 2.488, 15.696], [4.328, 4.193, 16.639], [4.417, 5.536, 15.096], [4.307, 0.281, 18.65], [9.602, 1.201, 18.257], [9.629, 6.63, 18.191], [9.554, 7.638, 21.994], [9.556, 6.389, 20.41], [4.306, 6.341, 22.366], [6.054, 2.386, 21.993], [6.052, 1.137, 20.407], [0.804, 1.091, 22.36], [2.343, 1.198, 18.3], [7.803, 8.783, 22.418], [5.697, 3.007, 17.622], [6.053, 6.385, 20.41], [0.93, 7.737, 18.085], [9.555, 2.386, 21.993], [2.554, 7.639, 21.998], [2.405, 10.322, 16.783], [7.85, 7.68, 18.355], [0.805, 4.976, 20.895], [6.056, 9.108, 20.602], [4.306, 4.975, 20.892], [7.806, 1.09, 22.364], [0.989, 8.819, 16.266], [7.806, 4.974, 20.892], [2.554, 6.389, 20.413], [2.555, 2.386, 21.99], [7.806, 10.224, 20.89], [4.305, 3.532, 22.418], [9.407, 7.582, 13.226], [5.808, 1.48, 15.164], [3.298, 6.804, 14.8], [9.548, 8.02, 16.565], [6.894, 1.237, 13.635], [4.656, 2.766, 15.153], [3.658, 5.272, 11.947], [6.272, 5.317, 16.764], [6.15, 0.254, 16.775], [5.299, 4.442, 12.116], [8.982, 1.549, 15.195], [10.558, 9.696, 14.615]]}, "run_times": ["melt and quench of 2 cells with the learned potential PET-MAD, 64 runs (156 atoms): 2,020 to 5,730 s each on 4 vCPUs (AMD EPYC, Intel Xeon).", "r²SCAN relaxation, 128 runs (156 atoms): 102 to 724 s each on 16 vCPUs (AMD EPYC, Intel Xeon).", "HSE06 single point, 4 runs (156 atoms): 364 to 575 s each on 16 vCPUs (AMD EPYC)."]}